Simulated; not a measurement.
{"formula": "MoCr", "space_group": "Imma", "property": "Bader charges", "method": {"name": "r²SCAN, with Bader's analysis of the density", "program": "our DFT code", "known_error": "In our tests on over 100 crystals, our DFT code's and VASP's mean charges of an element differed by 0.01 e in the median, and by about 0.3 e at most, in perchlorates, where our DFT code's match a calculation with all the electrons."}, "notes": ["A Bader charge is not an oxidation state: in a salt it's usually smaller, and in an alloy it also counts how the atoms share the space.", "Our own script averages the atoms' charges, and gives any maximum of the density on a bond between two like atoms of a non-metal or metalloid to those atoms.", "Electrons between the atoms, as in an electride, count as an atom's unless the density has a maximum there.", "The remaining notes are on the crystal's structure and ground state.", "r²SCAN puts the magnetic metals Cr, Fe and Co too low in energy beside many of their compounds, so one that has been made can seem unstable, most of all where that element is among its competing phases.", "r²SCAN can give a metal moments that are too large, or that the real one lacks, and can choose the wrong order."], "structure": {"cell": {"a": 3.057, "b": 4.281, "c": 8.612}, "sites": [["Mo", "4e", 0, 0.25, 0.1268], ["Cr", "4e", 0, 0.25, 0.6226]], "relaxed_in": "r²SCAN", "starting_structure": "a calculated one from the Alexandria database"}, "values": {"mean_charges_e": {"Mo": -0.24, "Cr": 0.24}, "mean_basin_volumes_Å3": {"Mo": 16.3, "Cr": 11.9}}, "ground_state": {"method": "r²SCAN", "program": "our DFT code", "energy_above_hull_meV_per_atom": 161, "magnetic_order": "antiferromagnetic"}, "notes_on_the_results": {"notes": ["The remaining notes are on the crystal's structure and ground state.", "Another structure of this formula, one from the Materials Project in space group Cmmm, lies 33 meV per atom below the crystal."]}, "run_times": {"this_property": ["Our DFT code, r²SCAN single point with Bader charges (8 atoms, 792 k-points, spin-polarised): 35 s on 16 vCPUs (Intel Xeon)."]}}